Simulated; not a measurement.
{"formula": "Ba4Rh3Cu", "space_group": "Pmm2", "property": "magnetic ground state among collinear orders", "method": {"name": "r²SCAN", "program": "dft", "known_error": "On metals with no moment on V to Ni or in an f shell in our tests, it told rightly whether a magnet has a net moment or is an antiferromagnet in 4 of 7, gave moments to 7 of 18 that have no magnetic order, and made weak magnets' moments several times too large. Its competing phases and elements may have used any of our builds. Put on one zero, their energies agreed within 0.13 meV per atom in nine of ten, but about one magnetic run in fifty ended in another state."}, "notes": ["The moments are spins alone, and a site's is that within a sphere whose radius is about 0.4 of its atom's shortest bond.", "A label such as Rh1 counts that element's sites, in the structure's order."], "caution": "Some of these results are doubtful; see the notes after them.", "values": {"magnetic_order": "ferromagnetic", "kind_of_order_is_decided_in_this_method": false, "net_moment_μB_per_formula_unit": 0.45, "magnetisation_T": 0.022, "site_moments_μB": {"Rh1": 0.26, "Rh3": 0.25}, "spin_polarisation_at_fermi_level_percent": -8, "list_of_orders": [{"order": "parallel spins", "energy_meV_per_magnetic_atom": 0}, {"order": "spins opposed in none of the Rh1–Rh1 pairs at 4.80 Å and all of the Rh1–Rh3 pairs at 10.27 Å", "energy_meV_per_magnetic_atom": 0.5}, {"order": "spins opposed in all of the Rh1–Rh1 pairs at 4.80 Å and none of the Rh1–Rh3 pairs at 10.27 Å", "energy_meV_per_magnetic_atom": 1.4}]}, "structure": {"cell": {"a": 4.664, "b": 4.797, "c": 10.805}, "sites": [["Ba", "1a", 0, 0, 0], ["Ba", "1b", 0, 0.5, 0.4932], ["Ba", "1c", 0.5, 0, 0.292], ["Ba", "1d", 0.5, 0.5, 0.7809], ["Rh", "1a", 0, 0, 0.6749], ["Rh", "1b", 0, 0.5, 0.1724], ["Rh", "1c", 0.5, 0, 0.6005], ["Cu", "1d", 0.5, 0.5, 0.1005]], "relaxed_in": "r²SCAN", "starting_structure": "a calculated one from the Alexandria database"}, "ground_state": {"method": "r²SCAN", "program": "dft", "energy_above_hull_meV_per_atom": 29}, "notes_on_the_results": {"notes": ["By their coarse meshes of k-points, the list's energies can be several meV off.", "The polarisation is averaged over about 0.1 eV, and is negative since it favours the minority spin.", "The magnetic order is undecided, since the lowest states are too close to rank with confidence. One of them has opposed spins and no net moment, and the values are for another. DFT often gives a metal weak moments that the real one lacks, so this one's may not be real.", "This is the lowest state found from 11 collinear starts. The list's distances and energies, per magnetic atom, are from rougher runs with fewer k-points, on the structure relaxed from parallel spins. With the full k-points, and relaxed only where that promised a gain, the best other state lies 0.6 meV per magnetic atom higher. The list leaves out further states, from +1.4 up. The atoms that count as magnetic here are 2/3 of the Rh."]}}